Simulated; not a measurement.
{"formula": "SrGeF6", "space_group": "R-3", "property": "Seebeck coefficient against doping and temperature", "of": {"carriers": "holes"}, "method": {"name": "Boltzmann equation at a constant relaxation time, on HSE06's bands with spin–orbit coupling, as our own script fitted them to its levels and r²SCAN's", "program": "The DFT code and BoltzTraP2 26.3.1", "known_error": "In our only tests with gaps over 1 eV in r²SCAN, on three oxides and TiCoSb, whose gaps reach 2.2 eV, it fell short of all 14 measured coefficients, typically by a third."}, "notes": ["BoltzTraP2 interpolated the bands from 91 k-points that symmetry leaves distinct, and misses further points near the edges by about 1 meV.", "Each mass is that of one parabolic band with as many holes and the same conductivity or Seebeck coefficient.", "The values without an axis are for grains of all orientations side by side.", "While one sign of carrier conducts, the coefficient depends on how the relaxation time changes with energy, and not on its length. The second set of values has scattering in proportion to the density of states, which in doped crystals missed measurements by more, nearly always falling short, and sometimes had the wrong sign.", "Doping only moves the Fermi level in the static crystal's bands, which is crude at 10²¹ per cm³. Phonon drag and polarons are left out, and whether the crystal can be so doped or so heated isn't calculated.", "The remaining notes are on the crystal's structure and ground state.", "The gap of a halide in r²SCAN is typically 25 to 35% too narrow, by our tests."], "caution": "Some of these results are doubtful; see the notes after them.", "structure": {"cell": {"a": 5.307, "c": 14.743}, "sites": [["Sr", "3a", 0, 0, 0], ["Ge", "3b", 0, 0, 0.5], ["F", "18f", -0.0139, 0.2689, 0.571]], "relaxed_in": "r²SCAN", "starting_structure": "a calculated one, made by putting other elements into a structure from the Materials Project or the Crystallography Open Database and relaxing it with the learned potential PET-OMat"}, "values": {"net_doping_per_cm3": [1e+18, 1e+19, 1e+20, 1e+21], "seebeck_coefficient_microvolt_per_K": {"300 K": [838, 639, 441, 244], "600 K": [900, 702, 504, 306], "900 K": [930, 732, 533, 335]}, "seebeck_coefficient_with_scattering_by_density_of_states_microvolt_per_K": {"300 K": [791, 592, 394, 200], "600 K": [892, 694, 496, 300], "900 K": [949, 751, 553, 356]}, "seebeck_coefficient_by_axis_microvolt_per_K": {"a": {"300 K": [842, 643, 445, 248], "600 K": [905, 707, 509, 311], "900 K": [936, 738, 540, 341]}, "c": {"300 K": [833, 635, 436, 239], "600 K": [895, 696, 498, 300], "900 K": [921, 723, 525, 326]}}, "conductivity_over_relaxation_time_1e18_per_ohm_m_s": {"300 K": [0.0019, 0.019, 0.18, 1.7], "600 K": [0.00099, 0.0099, 0.099, 0.95], "900 K": [0.00071, 0.0071, 0.07, 0.69]}, "conductivity_over_relaxation_time_by_axis_1e18_per_ohm_m_s": {"a": {"300 K": [0.0015, 0.015, 0.15, 1.4], "600 K": [0.00081, 0.0081, 0.081, 0.78], "900 K": [0.00059, 0.0059, 0.059, 0.58]}, "c": {"300 K": [0.0026, 0.026, 0.26, 2.4], "600 K": [0.0013, 0.013, 0.13, 1.3], "900 K": [0.00093, 0.0093, 0.093, 0.9]}}, "fermi_level_below_the_valence_band_top_eV": {"300 K": [-0.2, -0.14, -0.08, -0.02], "600 K": [-0.46, -0.34, -0.23, -0.1], "900 K": [-0.73, -0.56, -0.38, -0.2]}, "conductivity_mass_in_electron_masses": {"300 K": [15, 15, 15, 16], "600 K": [28, 28, 29, 30], "900 K": [40, 40, 40, 41]}, "seebeck_mass_in_electron_masses": {"300 K": [14, 14, 14, 14], "600 K": [12, 12, 12, 11], "900 K": [9.7, 9.8, 9.8, 9.6]}, "highest_power_factor_over_relaxation_time_1e10_W_per_m_K2_s": {"300 K": 10, "600 K": 8.9, "900 K": 7.7}, "doping_at_that_power_factor_per_cm3": {"300 K": 1e+21, "600 K": 1e+21, "900 K": 1e+21}, "seebeck_coefficient_at_that_power_factor_microvolt_per_K": {"300 K": 244, "600 K": 306, "900 K": 335}, "gap_of_these_bands_eV": 8.78}, "ground_state": {"method": "r²SCAN", "program": "dft", "energy_above_hull_meV_per_atom": 23, "magnetic_order": "none"}, "notes_on_the_results": {"notes": ["The holes are so heavy that they may hop rather than move in bands, which the calculation assumes.", "The bands are r²SCAN's, corrected by a fit to HSE06's own levels at 55 k-points. Near the edges the fit misses a point that is left out of it by about 2 meV, on average.", "The bands have a gap of 8.78 eV, against a gap of 7.31 eV in r²SCAN with spin–orbit coupling.", "Within 0.3 eV of their top, the valence bands have maxima at the zone-boundary point k = (0.5, 0, 0.5) (3 valleys), at the zone-boundary point k = (0, 0, 1.5) (one valley, 0.07 eV lower), at the zone-boundary point k = (0.5, 0, 0.5) (3 valleys, 0.08 eV lower) and at a point near k = (0.44, 0.08, 0.04) (one valley, 0.14 eV lower). Here k is in the reciprocal axes of the conventional cell. Valleys with a barrier of under 15 meV between them count as one.", "The highest power factor is sought among the dopings of 10¹⁷ to 10²¹ per cm³ that give the coefficient the carriers' own sign, and leave the Fermi level within 0.5 eV of the gap. At 300, 600 and 900 K it is still rising at one of those limits.", "The remaining notes are on the crystal's structure and ground state.", "The crystal lies 23 meV per atom above another structure of this formula, one built by analogy with a form of BaGeF₆, in space group R-3m."]}, "run_times": {"this_property": ["r²SCAN+SOC single point with band energies, 2 runs (8 atoms, 98 k-points): 10 s (bands at 68 k-points) and 11 s (bands at 60 k-points) on 16 vCPUs (AMD EPYC).", "r²SCAN+SOC single point with band energies, 2 runs (8 atoms, 98 k-points): 12 s (bands at 3 k-points) and 15 s (bands at 10 k-points) on 4 vCPUs (AMD EPYC).", "Gaussian-process model of a hybrid's correction to the bands, 3 runs: 1 to 2 s each on 4 vCPUs (AMD EPYC), summing to 5 s.", "HSE06+SOC single point with band energies, 2 runs (8 atoms, 50 k-points, light settings): 59 s (bands at 20 k-points) and 68 s (bands at 25 k-points) on 16 vCPUs (AMD EPYC).", "BoltzTraP2, band interpolation and Boltzmann transport (8 atoms, 12 bands, 91 irreducible k-points): 9 s on 4 vCPUs (AMD EPYC).", "BoltzTraP2, band interpolation and search for valleys (8 atoms, 12 bands, 91 irreducible k-points): 5 s on 4 vCPUs (AMD EPYC).", "Together these used 43 vCPU-minutes."]}}